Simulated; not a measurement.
{"formula": "CsPaPo3", "space_group": "Pm-3m", "property": "relaxed structure and formation energy", "method": {"name": "r²SCAN+rVV10", "program": "dft", "known_error": "On compounds of Pa to Cm in our tests, with or without rVV10, it missed over 50 measured formation enthalpies by 0.07 to 0.08 eV per atom and 147 volumes by 2.2% on average."}, "notes": ["A learned potential took the relaxation's first steps, and DFT finished it. No distortion of lower symmetry was looked for, except any that an order of spins or orbitals brings, so the crystal may be unstable against one.", "The hull is built from a list of measured and predicted phases of these elements, in the same method. Most of those were relaxed by a learned potential and then loosely by DFT, which in a few left the potential's cell as it was.", "In our tests the cohesive energies of Th to Cm missed by up to 1 eV per atom.", "Without spin–orbit coupling, which lowers free atoms of Tl, Pb, Bi and Po, the cohesive energy is too high.", "The density takes Po's mass number as 209.", "Our list of phases has no other structure of this formula, so none was compared.", "Nearly all the compounds of Po from which the hull is built are copies of like elements' compounds, so a missing competing phase is likelier than usual.", "Few compounds of Pa have been made, so a missing competing phase is likelier than usual.", "Without spin–orbit coupling, the gap in r²SCAN+rVV10 of a compound of Pb, Bi or Po can be far wider than the real one, as it is in PbTe and Bi₂Te₃.", "With spin–orbit coupling a gap in r²SCAN+rVV10 is usually too narrow, so it needn't be nearer the real one than the gap without."], "caution": "Some of these results are doubtful; see the notes after them.", "values": {"formation_energy_eV_per_atom": -0.836, "energy_above_hull_meV_per_atom": 30, "cohesive_energy_eV_per_atom": 3.83, "band_gap_eV": 0.39, "gap_is_direct": true, "least_direct_gap_eV": 0.39, "density_g_per_cm3": 7.41, "volume_Å3_per_atom": 44.38, "magnetic_order": "none", "formation_energy_with_spin_orbit_eV_per_atom": -0.789, "band_gap_with_spin_orbit_eV": 0.0, "states_at_fermi_level_with_spin_orbit_per_eV_per_atom": null, "dimensions_of_bonding": 3, "is_polar": false, "nearest_neighbours_Å": {"Pa–Po": 3.03, "Cs–Po": 4.28}, "neighbours": {"Cs": "12 Po at 4.28 Å [cuboctahedron]", "Pa": "6 Po at 3.03 Å [octahedron]", "Po": "2 Pa at 3.03 Å (180° apart), 4 Cs at 4.28 Å and 8 Po at 4.28 Å"}, "lowest_mixture_of_other_formulas": [{"formula": "CsPa2Po5", "space_group": "I4/mcm", "share_of_atoms": 0.686, "formation_energy_eV_per_atom": -0.838, "structure_is_by_analogy": true}, {"formula": "Cs2PaPo3", "space_group": "C2/m", "share_of_atoms": 0.171, "formation_energy_eV_per_atom": -1.009, "structure_is_by_analogy": true}, {"formula": "Cs2Po3", "space_group": "Pnma", "share_of_atoms": 0.143, "formation_energy_eV_per_atom": -0.822, "structure_is_by_analogy": true}], "energy_above_that_mixture_meV_per_atom": 30}, "structure": {"cell": {"a": 6.054}, "sites": [["Cs", "1a", 0, 0, 0], ["Pa", "1b", 0.5, 0.5, 0.5], ["Po", "3c", 0, 0.5, 0.5]], "relaxed_in": "r²SCAN+rVV10", "before_relaxation": {"source": "a guess, made by putting other elements into another crystal's structure, with its cell estimated from like compounds, by learned potentials and a fit to DFT's volumes", "space_group": "Pm-3m", "cell": {"a": 6.111}, "sites": [["Cs", "1a", 0, 0, 0], ["Pa", "1b", 0.5, 0.5, 0.5], ["Po", "3c", 0, 0.5, 0.5]]}}, "notes_on_the_results": {"notes": ["The values with spin–orbit coupling rest on a further run, with no atom moved. All the others leave it out. With Pa to Cm we haven't tested the coupling's effect on the formation energy against measurement, and it can differ much between functionals and between programs. The states vary steeply with energy near the Fermi level, so their average can be far from the density at that level itself.", "With a gap as narrow as this crystal's, r²SCAN+rVV10 can put the wrong valley lowest, as it does in Ge.", "The formation energy is relative to bcc Cs, tetragonal Pa and simple cubic Po.", "The relaxed crystal is itself among the listed phases, one built by analogy with a form of CsPaTe₃.", "Polonium and protactinium have no stable isotopes, so this crystal is radioactive.", "No moments survive from a start with parallel spins.", "The band gap is direct, at R.", "With spin–orbit coupling any gap is at most 0.02 eV."]}, "run_times": {"relaxation_and_ground_state": ["The learned potential PET-MAD, first guess at the structure, which DFT may not use (5 atoms): 9 s on 4 vCPUs (AMD EPYC).", "r²SCAN+rVV10 single point, 3 runs (5 atoms): from 18 s (54 k-points) to 28 s (54 k-points, spin-polarised) on 4 vCPUs (Intel Xeon), summing to 72 s.", "r²SCAN+rVV10 relaxation, 2 runs (5 atoms): 48 s (256 k-points, 2 steps) and 2.0 min (5×5×5 k-mesh, 9 steps) on 4 vCPUs (Intel Xeon).", "r²SCAN+rVV10 single point with band energies, 3 runs (5 atoms, 5×5×5 k-mesh): from 17 s (bands at 2 k-points) to 33 s (bands at 36 k-points) on 4 vCPUs (Intel Xeon), summing to 68 s.", "r²SCAN+rVV10+SOC single point with band energies (5 atoms, 54 k-points, bands at 6 k-points): 94 s on 4 vCPUs (Intel Xeon).", "r²SCAN+rVV10+SOC single point with density of states (5 atoms, 5×5×5 k-mesh, 10×10×10 k-mesh for the density of states): 39 s on 16 vCPUs (Intel Xeon).", "Together these used 38 vCPU-minutes."]}}